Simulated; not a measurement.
{"formula": "V2WSe4S2", "space_group": "P3m1", "property": "lattice thermal conductivity", "of": {"temperature_K": 600}, "method": {"name": "the phonons' Boltzmann equation by relaxation times, with three-phonon and isotope scattering but none by spins, and wave-like tunnelling between branches, on forces from r²SCAN+rVV10", "program": "The DFT code and phono3py 4.13, with our own scripts for the force constants", "known_error": "In our tests near 300 K, some in PBEsol, crystals that were too anharmonic for this method or had imaginary modes came out at 0.3 to 4 times the measured value."}, "notes": ["The crystal is taken as perfectly ordered, and any mixing of its elements on one kind of site, as in a solid solution, would usually lower the conductivity, and greatly if their masses differ widely.", "The forces are those of the ferrimagnetic state that was calculated, at 0 K. Heat that the spins carry is left out, and so is their scattering of phonons. That scattering would lower the lattice's part, above all where the spins are disordered. In our test at 300 K, MnF₂, MnO and MnTe, and NiO and Fe₂O₃ with a U, came out at 0.7 to 1.4 times their measured conductivities, but Cr₂O₃ at 3.4 times.", "An element's sites are numbered in the order in which the structure lists them.", "The values leave out spin–orbit coupling.", "The remaining notes are on the crystal's structure and ground state.", "r²SCAN+rVV10 can choose the wrong magnetic order, or give one to a crystal that really has none."], "caution": "Some of these results are doubtful; see the notes after them.", "structure": {"cell": {"a": 3.265, "c": 19.705}, "sites": [["V", "1a", 0, 0, 0], ["V", "1b", "1/3", "2/3", 0.3293], ["W", "1a", 0, 0, 0.6506], ["Se", "1a", 0, 0, 0.2481], ["Se", "1a", 0, 0, 0.4105], ["Se", "1b", "1/3", "2/3", 0.0812], ["Se", "1b", "1/3", "2/3", 0.9188], ["S", "1b", "1/3", "2/3", 0.5729], ["S", "1b", "1/3", "2/3", 0.7283]], "relaxed_in": "r²SCAN+rVV10", "starting_structure": "a calculated one from the Alexandria database"}, "values": {"conductivity_W_per_m_K": null}, "ground_state": {"method": "r²SCAN+rVV10", "program": "dft", "energy_above_hull_meV_per_atom": 29, "magnetic_order": "ferrimagnetic", "kind_of_order_is_decided_in_this_method": false}, "notes_on_the_results": {"notes": ["The conductivity isn't settled, since the fitted force constants give imaginary phonons, among them one of 10i cm⁻¹ at A (in the Brillouin zone of P3m1), moving the atoms mostly perpendicular to c, with 46% of its kinetic energy on Se (16% on Se4 and 15% on Se3), 29% on W, 15% on V (10% on V1) and 10% on S, so the crystal may be unstable at 0 K in this method, though the error from the fit or the k-points can be as large in a soft mode.", "With the imaginary modes simply left out, phono3py gives 14 W/(m K) at 600 K, as a mean over directions, with principal values from 0.45 to 21. That is by relaxation times and tunnelling, and without four-phonon scattering. It may be far off, and counts as no value. In our test in DFT, five real crystals with modes of up to 110i cm⁻¹ came out at 0.3 to 1.9 times their measured conductivities.", "Its harmonic spectrum, by frozen waves, leaves it unsettled whether any mode is imaginary. The lowest came out at 10i cm⁻¹ at A.", "The remaining notes are on the crystal's structure and ground state.", "The magnetic order is undecided, since the lowest states are too close to rank with confidence. Its opposed V moments are equal, as in an antiferromagnet, and it counts as ferrimagnetic only because no symmetry relates their sites.", "Calculated moments can open a gap as narrow as this crystal's in one that is really a metal, as r²SCAN's do in TaSe₂, though a real gap may also be wider."]}, "run_times": {"this_property": ["Drawing of randomly displaced supercells: 2 s on 4 vCPUs (AMD EPYC).", "r²SCAN+rVV10 single point, 162 runs (spin-polarised): from 35 s (27 atoms, 48 k-points) to 2.2 min (45 atoms, 48 k-points) on 16 vCPUs (AMD EPYC), summing to 2.9 h.", "phono3py, harmonic phonons, after a fit of force constants to given forces (9 atoms, 1,083 q-points): 50 s on 16 vCPUs (AMD EPYC).", "phono3py, phonon Boltzmann transport by relaxation times with three-phonon scattering, after a fit of force constants to given forces (9 atoms, 1,083 q-points): 2.6 min on 16 vCPUs (AMD EPYC).", "Together these used 47 vCPU-hours."]}}